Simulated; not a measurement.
{"formula": "Nb5Rh6Cu", "space_group": "Immm", "property": "plasma frequency and Fermi velocity", "method": {"name": "r²SCAN", "program": "The DFT code and BoltzTraP2 26.3.1", "known_error": "In our tests on 28 metals, its plasma frequencies missed the measured ones by 13% in the median and were mostly too high, most of all in the magnets Fe and FeSn, at 1.7 and 2.6 times the measured."}, "notes": ["BoltzTraP2 interpolated the bands from 1319 irreducible k-points. The sums over the Fermi surface are at 300 K, without spin–orbit coupling. The plasma frequency is Drude's, unscreened. All electrons are taken to have one mean free path λ, which isn't calculated. Correlations that make electrons heavier are left out."], "values": {"plasma_frequency_eV": 3.16, "rms_fermi_velocity_1e5_m_per_s": 2.91, "resistivity_times_mean_free_path_1e-16_ohm_m2": 16.3, "lowest_plasma_frequency_eV": 2.5, "highest_plasma_frequency_eV": 3.7, "resistivity_times_mean_free_path_along_best_axis_1e-16_ohm_m2": 12.9, "resistivity_times_mean_free_path_along_worst_axis_1e-16_ohm_m2": 26.7}, "structure": {"cell": {"a": 4.079, "b": 7.393, "c": 12.065}, "sites": [["Nb", "2a", 0, 0, 0], ["Nb", "4i", 0, 0, 0.3294], ["Nb", "4j", 0.5, 0, 0.1496], ["Rh", "4h", 0, 0.228, 0.5], ["Rh", "8l", 0, 0.2619, 0.1671], ["Cu", "2d", 0.5, 0, 0.5]], "relaxed_in": "r²SCAN", "starting_structure": "a calculated one from the Alexandria database"}, "ground_state": {"method": "r²SCAN", "program": "dft", "energy_above_hull_meV_per_atom": 7, "magnetic_order": "none"}, "notes_on_the_results": {"notes": ["The plasma frequency is 3.70 eV along a, 3.16 along b and 2.50 along c, with a root mean square of 3.16. On their own k-mesh, these sums have 0.68 states per eV and atom at the Fermi level.", "The resistivity times λ is 12.9 × 10⁻¹⁶ Ω m² along a, 14.4 along b and 26.7 along c, with a harmonic mean of 16.3."]}, "run_times": {"this_property": ["r²SCAN single point with band energies, 8 runs (12 atoms, 288 k-points): from 10 s (bands at 77 k-points) to 38 s (bands at 660 k-points) on 16 vCPUs (AMD EPYC), summing to 3.5 min.", "BoltzTraP2, band interpolation and Boltzmann transport, 4 runs (12 atoms, 8 bands): from 4 s (77 irreducible k-points) to 10 s (1,319 irreducible k-points) on 4 vCPUs (Intel Xeon), summing to 23 s.", "Together these used 57 vCPU-minutes."]}}